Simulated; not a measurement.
{"formula": "Ag3Al", "space_group": "I4/mmm", "property": "electric field gradients and quadrupole couplings", "method": {"name": "r²SCAN", "program": "dft", "known_error": "In our tests on 74 crystals, 83 quadrupole couplings of various elements lay typically 10% from the measured ones, and within 25% four times in five, though small ones can be far off."}, "notes": ["The gradients are for atoms at rest. Vzz is the tensor's principal value of largest size. A coupling is the size of eQVzz/h, for the isotope's tabulated quadrupole moment Q (Stone, IAEA, INDC(NDS)-0833, 2021). A site's number counts its element's sites in the structure's order."], "caution": "Some of these results are doubtful; see the notes after them.", "values": {"sites": {"Ag1": {"Vzz_1e21_V_per_m2": -2.88, "asymmetry": 0.0}, "Ag2": {"Vzz_1e21_V_per_m2": 0.95, "asymmetry": 0.0}, "Al": {"Vzz_1e21_V_per_m2": -0.04, "asymmetry": 0.0, "Vzz_axis": "along c", "isotope": "27Al", "quadrupole_coupling_size_MHz": 0.149, "highest_NQR_line_MHz": 0.045}}}, "structure": {"cell": {"a": 4.033, "c": 8.182}, "sites": [["Ag", "2a", 0, 0, 0], ["Ag", "4d", 0, 0.5, 0.25], ["Al", "2b", 0, 0, 0.5]], "relaxed_in": "r²SCAN", "starting_structure": "a calculated one from the Alexandria database"}, "ground_state": {"method": "r²SCAN", "program": "dft", "energy_above_hull_meV_per_atom": 36, "magnetic_order": "none"}, "notes_on_the_results": {"notes": ["At Al, a coarser mesh of k-points changes the gradient by 56%.", "By Löwdin's projections, Al's p orbital along the axis of Vzz holds 0.94 electrons, and the two across it 0.89 each on average. These counts move charge from anions to cations, so they compare only between sites with like neighbours, and to about 0.03 electron. In our tests an imbalance of under 0.2 electron followed the gradient poorly.", "At Ag1 and Ag2, a coarser mesh of k-points may change the gradient by up to a quarter, or by 0.04 × 10²¹ V/m² where it is small.", "The remaining notes are on the crystal's structure and ground state.", "The crystal lies 36 meV per atom above another structure of this formula, one from the Materials Project in space group R3."]}, "run_times": {"this_property": ["r²SCAN single point with electric field gradients (4 atoms, 16,000 k-points): 32 s on 16 vCPUs (Intel Xeon).", "r²SCAN single point with electric field gradients (4 atoms, 6,400 k-points): 30 s on 4 vCPUs (Intel Xeon).", "r²SCAN single point (4 atoms, 3,200 k-points): 22 s on 4 vCPUs (Intel Xeon).", "Together these used 12 vCPU-minutes."]}}